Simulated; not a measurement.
{"formula": "MnV3S8", "space_group": "P6_3mc", "property": "electric field gradients and quadrupole couplings", "method": {"name": "r²SCAN", "program": "dft", "known_error": "In our tests on 74 crystals, none a known magnet or with a U, 83 quadrupole couplings lay typically 10% from the measured ones, but small ones can be far off, and in four salts with nearly degenerate d orbitals Fe's Mössbauer splittings were mostly 1.6 to 3 times too large."}, "notes": ["The gradients are for atoms at rest. Vzz is the tensor's principal value of largest size. A coupling is the size of eQVzz/h, for the isotope's tabulated quadrupole moment Q (Stone, IAEA, INDC(NDS)-0833, 2021). A site's number counts its element's sites in the structure's order.", "The gradients are those of the magnetic state, whose order, uneven filling of the orbitals or slight distortion can give a site a gradient or an asymmetry that the structure's symmetry forbids. Where it makes a site's atoms differ, the largest is given. An NQR line leaves out the hyperfine field of that order, which would split it.", "The remaining notes are on the crystal's structure and ground state.", "r²SCAN can give a metal moments that are too large, or that the real one lacks, and can choose the wrong order."], "caution": "Some of these results are doubtful; see the notes after them.", "structure": {"cell": {"a": 6.748, "c": 11.079}, "sites": [["Mn", "2b", "1/3", "2/3", 0], ["V", "6c", 0.1818, 0.8182, 0.2685], ["S", "2a", 0, 0, 0.1628], ["S", "2b", "1/3", "2/3", 0.403], ["S", "6c", 0.1694, 0.8306, 0.8732], ["S", "6c", 0.4897, 0.5103, 0.1307]], "relaxed_in": "r²SCAN", "starting_structure": "a calculated one from the Alexandria database"}, "values": {"sites": {"Mn": {"Vzz_1e21_V_per_m2": -0.6, "asymmetry": 0.0, "isotope": "55Mn", "quadrupole_coupling_size_MHz": 4.76, "highest_NQR_line_MHz": 1.43}, "V": {"Vzz_1e21_V_per_m2": -3.06, "asymmetry": 0.27, "Vzz_axis": "at 14° to its shortest bond (to S)", "isotope": "51V", "quadrupole_coupling_size_MHz": 3.85, "highest_NQR_line_MHz": 0.819}, "S1": {"Vzz_1e21_V_per_m2": -1.04, "asymmetry": 0.0, "isotope": "33S", "quadrupole_coupling_size_MHz": 1.74, "highest_NQR_line_MHz": 0.871}, "S2": {"Vzz_1e21_V_per_m2": -3.86, "asymmetry": 0.0, "isotope": "33S", "quadrupole_coupling_size_MHz": 6.47, "highest_NQR_line_MHz": 3.24}, "S3": {"Vzz_1e21_V_per_m2": -3.51, "asymmetry": 0.85, "isotope": "33S", "quadrupole_coupling_size_MHz": 5.89, "highest_NQR_line_MHz": 3.28}, "S4": {"Vzz_1e21_V_per_m2": 4.56, "asymmetry": 0.74, "isotope": "33S", "quadrupole_coupling_size_MHz": 7.65, "highest_NQR_line_MHz": 4.16}}}, "ground_state": {"method": "r²SCAN", "program": "dft", "energy_above_hull_meV_per_atom": 70, "magnetic_order": "ferromagnetic"}, "notes_on_the_results": {"notes": ["By Löwdin's projections, V's d orbitals hold 3.68 electrons, and dxy + dx²−y² − (dxz + dyz)/2 − dz² is −0.19, with z along the axis of Vzz. These counts move charge from anions to cations, so they compare only between sites with like neighbours, and to about 0.03 electron. A positive imbalance makes Vzz more positive, but uneven p orbitals, which aren't counted, often outweigh it.", "At Mn, S1, S2, S3 and S4, a coarser mesh of k-points may change the gradient by up to a quarter, or by 0.04 × 10²¹ V/m² where it is small.", "Where the asymmetry is near 1, Vzz's sign and axis say little.", "The remaining notes are on the crystal's structure and ground state.", "The ground state's bands, in r²SCAN, touch or overlap only slightly, and that functional can close a real gap."]}, "run_times": {"this_property": ["r²SCAN single point with electric field gradients, 2 runs (24 atoms, spin-polarised): 51 s (320 k-points) and 83 s (600 k-points) on 16 vCPUs (AMD EPYC).", "r²SCAN single point (24 atoms, 320 k-points, spin-polarised): 70 s on 16 vCPUs (AMD EPYC).", "Together these used 54 vCPU-minutes."]}}